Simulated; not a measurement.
{"formula": "ZrF4", "space_group": "P2_1/c", "property": "doping limits", "method": {"name": "r²SCAN supercells of the charged native defects, at one k-point, corrected for their size, and set against HSE06's band edges", "program": "VASP 6.6.1, with our DFT code for the band edges and the permittivity, and pydefect 0.10.1 for the correction", "known_error": "Where two crystals' limits differed by 0.75 eV or more, the one with the lower value had reached the higher measured carrier density in 26 of 26 p-type pairs, mostly against three oxides, and 36 of 47 n-type ones, and in wide gaps the limits can be too hopeful by 0.7 eV or more."}, "notes": ["A limit is the Fermi level at which the first of these native defects costs nothing, and says nothing of whether a dopant dissolves or is shallow. The growth may be as rich in F as the element is at 0 K, and isn't limited by the hot gas.", "Aligned by the mean electrostatic potential, HSE06's valence-band top lies 1.06 eV below r²SCAN's, and its conduction-band bottom 0.49 eV above r²SCAN's, whose gap is 6.29 eV with the supercell's settings. HSE06 can make a gap this wide too narrow, and both limits too hopeful. In our tests the limits were up to 0.7 eV too hopeful in main-group oxides and nitrides, and the gaps fell shortest in salts, while those of titanates and a tantalate were about right. The chemical potentials are bounded by the crystal's competing phases, calculated in our DFT code with r²SCAN at 0 K. Any lower form of its own formula is ignored.", "The remaining notes are on the crystal's structure and ground state.", "The measured crystal that matches it was made under high pressure, and may be only metastable at normal pressure.", "The gap of a halide in r²SCAN is typically 25 to 35% too narrow, by our tests."], "caution": "Some of these results are doubtful; see the notes after them.", "structure": {"cell": {"a": 5.589, "b": 5.602, "c": 7.98, "beta": 105.91}, "sites": [["Zr", "4e", 0.2117, 0.1666, 0.1698], ["F", "4e", 0.0053, 0.0399, 0.7086], ["F", "4e", 0.1414, 0.6578, 0.5213], ["F", "4e", 0.3131, 0.2405, 0.4522], ["F", "4e", 0.4827, 0.0423, 0.7348]], "relaxed_in": "r²SCAN", "starting_structure": "a measured one from the Crystallography Open Database"}, "values": {"host_band_gap_eV": 7.84, "p_type_limit_above_valence_band_eV": 1.26, "n_type_limit_below_conduction_band_eV": -0.8, "growth_for_these_limits": "the best for each doping", "are_only_lower_bounds": true}, "ground_state": {"method": "r²SCAN", "program": "our DFT code", "energy_above_hull_meV_per_atom": 0, "magnetic_order": "none"}, "notes_on_the_results": {"notes": ["The limits are from vacancies of Zr and F; interstitial Zr and F; the antisites F on Zr and Zr on F. Of the sites of F, only three were calculated. Net charges are in brackets, with any spin. With its electrons paired, each is taken at its usual charges, or, if it has none, at growing charges of both signs, up to one that is too great for it, and beyond 4 only as far as its ions' full charges lead. Unpaired electrons are tried where one of those states has a level for them. A listed state needn't be the defect's stable one anywhere in the gap, and at a high charge may include carriers that the host traps beside it. The supercell has 80 atoms, and its images lie 10.1 Å apart. There, at one mean-value k-point, away from Γ, VASP relaxed 62 defect structures with PBEsol, and then, with r²SCAN, each defect's best at each charge that it held. A relaxation stops, often at its first step in the second functional, once it is predicted to gain under 4 meV more in the first or 8 meV in the second, and that gain is counted. One that runs out of steps may have up to 50 meV left. The size correction (after Kumagai and Oba) uses a static permittivity of 8.7 to 12.4 by axis.", "p-type limit: 1.26 eV, counted from the valence-band top into the gap. With the Fermi level there, the F vacancy (+) costs nothing. This is in the growth that favours p-type doping most, with chemical potentials, counted from the elements at 0 K, of −20.23 eV for Zr and 0.00 eV for F, in equilibrium with F₂.", "In that growth, with the Fermi level at the valence-band top, the formation energies, in the order in which the donors would pin it, are −1.26 eV for the F vacancy (+), −1.76 eV for interstitial Zr (4+), −1.86 eV for Zr on F (5+), −0.25 eV for interstitial F (+), 0.69 eV for F on Zr (3+), 1.33 eV for F on Zr (2+, spin 1/2), 3.35 eV for Zr on F (4+, spin 1/2), 4.07 eV for interstitial Zr (3+, spin 1/2), 1.92 eV for F on Zr (+, spin 2), 8.48 eV for Zr on F (3+), 15.04 eV for Zr on F (2+, spin 1/2) and 21.17 eV for Zr on F (+). Around the F vacancy (+), its 2 nearest Zr (at first 2.14 Å away) move about 0.2 Å outwards, and its 4 nearest F (at first 2.33 to 2.59 Å away) move by 0.1 to 0.5 Å inwards.", "n-type limit: −0.80 eV, counted from the conduction-band bottom into the gap, and so inside the band. Only with the Fermi level there would the Zr vacancy (4−) cost nothing. This is in the growth that favours n-type doping most, with chemical potentials, counted from the elements at 0 K, of 0.00 eV for Zr and −5.06 eV for F, in equilibrium with elemental Zr.", "In that growth, with the Fermi level at the conduction-band bottom, the formation energies, in the order in which the acceptors would pin it, are 3.22 eV for the Zr vacancy (4−), 0.93 eV for interstitial F (−), 5.44 eV for F on Zr (5−), 1.44 eV for the F vacancy (−), 9.04 eV for F on Zr (4−, spin 1/2), 7.58 eV for the Zr vacancy (3−, spin 1/2), 13.02 eV for F on Zr (3−), 17.82 eV for F on Zr (2−, spin 1/2) and 23.26 eV for F on Zr (−, spin 1). Around the Zr vacancy (4−), its 8 nearest F (at first 2.04 to 2.21 Å away) move by 0.1 to 0.3 Å outwards.", "Zr on F (−) is left out, since it doesn't hold that charge here, and gives electrons to the conduction band or to distant atoms. Whether a defect holds a charge was tested only in PBEsol or r²SCAN, so a state that is left out might be held with the Fermi level between r²SCAN's band edge and HSE06's. The n-type limit lies beyond r²SCAN's own band edge, so such a state could pin the Fermi level sooner. One of the runs for F on Zr (5−) gave no usable energy, so a cheaper form may have been missed. A hole or an electron in a wide orbital that is made of a band's own states is taken to move with that band's edge from r²SCAN to HSE06. The formation energies above include that change, which is 0.98 eV for the F vacancy (−). Far inside a band, a charge state that wasn't calculated can form first. So may one that the defect doesn't hold at the band's edge. Such a limit can therefore be too hopeful, by up to about 1 eV.", "A self-trapped hole in the perfect crystal, which isn't counted here, costs nothing with the Fermi level 2.01 eV above the valence-band top, so by this method it pins the Fermi level there first.", "A self-trapped electron in the perfect crystal, which isn't counted here, costs nothing with the Fermi level 0.88 eV below the conduction-band bottom, so by this method it pins the Fermi level there first."]}, "run_times": {"this_property": ["Our DFT code, r²SCAN single point (20 atoms, 40 k-points): 8 s on 4 vCPUs (AMD EPYC).", "Our DFT code, HSE06 single point with band energies (20 atoms, 24 k-points, bands at 4 k-points): 82 s on 16 vCPUs (AMD EPYC).", "Our DFT code, r²SCAN single point with band energies (20 atoms, 90 k-points, bands at 4 k-points): 16 s on 4 vCPUs (AMD EPYC).", "Our DFT code, r²SCAN DFPT Γ-point phonons, permittivity and Born charges with their ground state (20 atoms, 40 k-points, further k-points of its own for the field's response): 41 s on 16 vCPUs (AMD EPYC).", "pydefect, finite-size charge corrections, 85 runs: 2 to 3 s each on 4 vCPUs, summing to 3.3 min.", "Its runs, timed or not, include those on the perfect crystal, and any on an element, but not those behind its hull of competing phases."]}}